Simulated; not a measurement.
{"formula": "Tl2ScNb6Cl18", "space_group": "R-3", "property": "relaxed structure and formation energy", "method": {"name": "r²SCAN", "program": "our DFT code", "known_error": "On oxides and halides in our tests, it missed measured formation enthalpies by 0.07 eV per atom and volumes by 1% on average. Its competing phases and elements may have used any of our builds. Put on one zero, their energies agreed within 0.13 meV per atom in nine of ten, but about one magnetic run in fifty ended in another state."}, "notes": ["A learned potential took the relaxation's first steps, and DFT finished it. No distortion of lower symmetry was looked for, except any that an order of spins or orbitals brings, so the crystal may be unstable against one.", "The values with spin–orbit coupling rest on a further run, with no atom moved and the spins started along c. All the others leave it out. In our tests on six compounds, our DFT code and VASP differed by 0.01 eV per atom on average in the coupling's effect on the formation energy.", "The hull is built from a list of measured and predicted phases of these elements, in the same method. Most of those were relaxed by a learned potential and then loosely by DFT, which in a few left the potential's cell as it was.", "In our tests the cohesive energies of 22 transition metals missed by 0.4 eV per atom on average, and a compound carries its elements' errors in proportion.", "Without spin–orbit coupling, which lowers free atoms of Tl, Pb, Bi and Po, the cohesive energy is too high.", "A label such as Cl1 counts that element's sites, in the structure's order.", "The formation energy is relative to hcp Tl, hcp Sc (ferromagnetic in r²SCAN, unlike the real metal; the moments lower that metal by about 40 meV per Sc atom), bcc Nb and Cl₂ molecules.", "Our list of phases has no other structure of this formula, so none was compared.", "r²SCAN can choose the wrong magnetic order, or give one to a crystal that really has none."], "caution": "Some of these results are doubtful; see the notes after them.", "values": {"formation_energy_eV_per_atom": -1.616, "energy_above_hull_meV_per_atom": 3, "cohesive_energy_eV_per_atom": 4.21, "band_gap_eV": 0.28, "gap_is_direct": false, "least_direct_gap_eV": 0.31, "density_g_per_cm3": 4.34, "volume_Å3_per_atom": 23.38, "magnetic_order": "ferromagnetic", "kind_of_order_is_decided_in_this_method": false, "net_moment_μB_per_formula_unit": 1.0, "formation_energy_with_spin_orbit_eV_per_atom": -1.602, "band_gap_with_spin_orbit_eV": 0.24, "dimensions_of_bonding": 3, "is_polar": false, "nearest_neighbours_Å": {"Nb–Cl": 2.46, "Sc–Cl": 2.52, "Tl–Cl": 3.39}, "neighbours": {"Tl": "12 Cl at 3.39 to 3.59 Å [TlCl₁₂ anticuboctahedron]", "Sc": "6 Cl at 2.52 Å [ScCl₆ octahedron]", "Nb": "5 Cl (2 at 2.46, 2 at 2.50 and 1 at 2.73 Å) and 4 Nb (2 at 2.84 and 2 at 2.96 Å)", "Cl1": "1 Sc at 2.52 Å, 1 Nb at 2.73 Å (Sc–Cl–Nb 136°) and 1 Tl at 3.59 Å", "Cl2": "2 Nb at 2.46 Å (71° apart) and 1 Tl at 3.51 Å", "Cl3": "2 Nb at 2.50 Å (73° apart) and 2 Tl at 3.39 and 3.54 Å"}, "lowest_mixture_of_other_formulas": [{"formula": "Tl2Nb3Cl9", "space_group": "C2/m", "share_of_atoms": 0.518, "formation_energy_eV_per_atom": -1.477, "structure_is_from": "the Materials Project"}, {"formula": "Nb3Cl7", "space_group": "Cmce", "share_of_atoms": 0.318, "formation_energy_eV_per_atom": -1.545, "structure_is_from": "the Materials Project"}, {"formula": "ScCl3", "space_group": "R-3", "share_of_atoms": 0.148, "formation_energy_eV_per_atom": -2.446, "structure_is_from": "the Materials Project"}, {"formula": "Nb", "share_of_atoms": 0.016}], "energy_above_that_mixture_meV_per_atom": 3}, "structure": {"cell": {"a": 9.3, "c": 25.281}, "sites": [["Tl", "6c", 0, 0, 0.2797], ["Sc", "3a", 0, 0, 0], ["Nb", "18f", 0.0462, 0.2023, 0.5449], ["Cl", "18f", 0.0267, 0.234, 0.9427], ["Cl", "18f", 0.0449, 0.2435, 0.1679], ["Cl", "18f", 0.0531, 0.2338, 0.3889]], "relaxed_in": "r²SCAN", "before_relaxation": {"source": "a guess, made by putting other elements into another crystal's structure, and relaxing or resizing it with learned potentials", "space_group": "R-3", "cell": {"a": 9.287, "c": 25.356}, "sites": [["Tl", "6c", 0, 0, 0.279], ["Sc", "3a", 0, 0, 0], ["Nb", "18f", 0.0456, 0.1986, 0.5462], ["Cl", "18f", 0.0256, 0.2347, 0.9424], ["Cl", "18f", 0.047, 0.2464, 0.1679], ["Cl", "18f", 0.0536, 0.2361, 0.3886]]}}, "notes_on_the_results": {"notes": ["No state with opposed spins was obtained to compare with parallel ones, so the kind of order isn't decided.", "Through its 12 Cl, Tl shares faces with 3 Nb, edges with 3 Tl and 3 Nb, and corners with 3 Sc and 6 Nb. Through its 6 Cl, Sc shares corners with 6 Tl and 6 Nb. Through its 5 Cl, Nb shares a face with 1 Tl, an edge with 1 Tl, and corners with 2 Tl, 1 Sc and 4 Nb (Nb–Cl–Nb 71 to 73°).", "The relaxed crystal is itself among the listed phases, one built by analogy with a form of Tl₂Nb₆VCl₁₈.", "The band gap is indirect, from Γ to the zone-boundary point k = (0, 0, 1.5). Both edges of the gap belong to the majority spin. The least direct gap within one spin lies at the zone-boundary point k = (0, 0.5, 1). Here k is in the reciprocal axes of the conventional cell.", "Spin–orbit coupling changes the gap by at most a third, and on average narrows the direct gaps by under a third of the least one, so the bands are taken not to be inverted by it.", "In r²SCAN, a gap as narrow as this crystal's is often half the real one, or less."]}, "run_times": {"relaxation_and_ground_state": ["The learned potential PET-MAD, first guess at the structure, which DFT may not use (27 atoms): 11 s on 4 vCPUs (AMD EPYC).", "Our DFT code, r²SCAN single point, 2 runs (27 atoms): 17 s (25 k-points, light settings) and 30 s (16 k-points, spin-polarised) on 4 vCPUs (Intel Xeon).", "Our DFT code, r²SCAN single point, 3 runs (27 atoms, spin-polarised): from 11 s to 35 s (both of those: 25 k-points, light settings) on 16 vCPUs, summing to 61 s.", "Our DFT code, r²SCAN relaxation, 3 runs (27 atoms): from 36 s (162 k-points, 5 steps) to 86 s (4×4×4 k-mesh, spin-polarised, 8 steps) on 16 vCPUs (Intel Xeon), summing to 2.8 min.", "Our DFT code, r²SCAN single point with band energies, 3 runs (27 atoms, spin-polarised): from 9 s (25 k-points, bands at 11 k-points) to 78 s (4×4×4 k-mesh, bands at 41 k-points) on 16 vCPUs, summing to 2.1 min.", "Our DFT code, r²SCAN+SOC single point with band energies, 2 runs (27 atoms, 25 k-points): 56 s (bands at 11 k-points) and 62 s (with a search for the band edges over many further k-points) on 16 vCPUs (Intel Xeon).", "Together these used 2.1 vCPU-hours."]}}